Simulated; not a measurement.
{"formula": "NaTl2CuF8", "space_group": "P-1", "property": "band gap", "method": {"name": "HSE06, without phonons or spin–orbit coupling", "program": "dft", "known_error": "In our tests HSE06 left no gap in two magnets that are measured to have one of about 1 eV or more."}, "notes": ["The calculation keeps the crystal's symmetry, so it could miss a gap that needs orbitals or charges to order, or atoms to pair.", "The remaining notes are on the crystal's structure and ground state.", "Without a U, r²SCAN can turn an insulating oxide or halide with moments into a metal.", "r²SCAN can give a metal moments that are too large, or that the real one lacks, and can choose the wrong order."], "caution": "The crystal's structure or ground state is in some doubt; see the notes after the results.", "structure": {"cell": {"a": 4.147, "b": 5.382, "c": 7.432, "alpha": 86.67, "beta": 88.78, "gamma": 87.13}, "sites": [["Na", "1a", 0, 0, 0], ["Tl", "2i", 0.4321, 0.4928, 0.2488], ["Cu", "1b", 0, 0, 0.5], ["F", "2i", 0.0815, 0.3389, 0.7557], ["F", "2i", 0.1223, 0.1496, 0.2768], ["F", "2i", 0.3634, 0.7474, 0.4981], ["F", "2i", 0.4271, 0.7396, 0.9865]], "relaxed_in": "r²SCAN", "starting_structure": "a calculated one from the Alexandria database"}, "values": {"band_gap_eV": 0.0, "sizes_of_the_largest_moments_within_atomic_spheres_μB": {"Cu": 0.79}}, "ground_state": {"method": "r²SCAN", "program": "dft", "energy_above_hull_meV_per_atom": 69, "band_gap_eV": 0.0, "band_gap_with_spin_orbit_eV": 0.0, "magnetic_order": "antiferromagnetic", "kind_of_order_is_decided_in_this_method": false}, "notes_on_the_results": {"notes": ["The remaining notes are on the crystal's structure and ground state.", "The magnetic order is undecided, since the lowest states are too close to rank with confidence.", "The ground state's Fermi level lies about 1.3 eV above a gap of about 0.6 eV, with 2 electrons between them for every 24 atoms."]}, "run_times": {"this_property": ["HSE06 single point with band energies, 2 runs (24 atoms, 48 k-points, bands at 11 k-points, spin-polarised): 1.9 to 2.1 min each on 32 vCPUs (Intel Xeon).", "PBEsol+U single point, 2 runs (24 atoms, 12 k-points, spin-polarised): 18 to 19 s each on 4 vCPUs (Intel Xeon).", "PBEsol+U search for the lowest filling of the orbitals (24 atoms, 12 k-points, spin-polarised, light settings): 40 s on 4 vCPUs (Intel Xeon).", "Together these used 2.2 vCPU-hours."]}}